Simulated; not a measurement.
{"formula": "Gd3Si2S8Cl", "space_group": "C2/c", "property": "electric field gradients and quadrupole couplings", "method": {"name": "r²SCAN", "program": "dft", "known_error": "In our tests on 74 crystals, none a known magnet or with a U, 83 quadrupole couplings lay typically 10% from the measured ones, but small ones can be far off, and in four salts with nearly degenerate d orbitals Fe's Mössbauer splittings were mostly 1.6 to 3 times too large."}, "notes": ["The gradients are for atoms at rest. Vzz is the tensor's principal value of largest size. A coupling is the size of eQVzz/h, for the isotope's tabulated quadrupole moment Q (Stone, IAEA, INDC(NDS)-0833, 2021). A site's number counts its element's sites in the structure's order.", "Spin–orbit coupling is left out, which can move the gradients at and beside Gd. In our tests it moved some heavy elements' by next to nothing, and Bi's in Bi₂Se₃ by over half.", "The gradient at Gd1 and Gd2 is less sure than the known error says: in our tests on three metals, Gd's was 0.4 to 1.6 times the measured one.", "The gradients are those of the magnetic state, whose order, uneven filling of the orbitals or slight distortion can give a site a gradient or an asymmetry that the structure's symmetry forbids. Where it makes a site's atoms differ, the largest is given. An NQR line leaves out the hyperfine field of that order, which would split it.", "The remaining notes are on the crystal's structure and ground state.", "The gap in r²SCAN is typically 20 to 30% too narrow, by our tests.", "r²SCAN can choose the wrong magnetic order, or give one to a crystal that really has none."], "caution": "The crystal's structure or ground state is in some doubt; see the notes after the results.", "values": {"sites": {"Gd1": {"Vzz_1e21_V_per_m2": 7.69, "asymmetry": 0.35, "isotope": "155Gd", "quadrupole_coupling_size_MHz": 236, "highest_NQR_line_MHz": 120}, "Gd2": {"Vzz_1e21_V_per_m2": -9.79, "asymmetry": 0.59, "isotope": "155Gd", "quadrupole_coupling_size_MHz": 301, "highest_NQR_line_MHz": 159}, "Si": {"Vzz_1e21_V_per_m2": -1.02, "asymmetry": 0.4}, "S1": {"Vzz_1e21_V_per_m2": 9.67, "asymmetry": 0.45, "isotope": "33S", "quadrupole_coupling_size_MHz": 16.2, "highest_NQR_line_MHz": 8.38}, "S2": {"Vzz_1e21_V_per_m2": 9.58, "asymmetry": 0.17, "isotope": "33S", "quadrupole_coupling_size_MHz": 16.1, "highest_NQR_line_MHz": 8.07}, "S3": {"Vzz_1e21_V_per_m2": 8.56, "asymmetry": 0.2, "isotope": "33S", "quadrupole_coupling_size_MHz": 14.4, "highest_NQR_line_MHz": 7.23}, "S4": {"Vzz_1e21_V_per_m2": 7.07, "asymmetry": 0.54, "isotope": "33S", "quadrupole_coupling_size_MHz": 11.9, "highest_NQR_line_MHz": 6.21}, "Cl": {"Vzz_1e21_V_per_m2": -4.33, "asymmetry": 0.59, "Vzz_axis": "at 90° to its shortest bond (to Gd)", "isotope": "35Cl", "quadrupole_coupling_size_MHz": 8.54, "highest_NQR_line_MHz": 4.51}}}, "structure": {"cell": {"a": 15.877, "b": 7.413, "c": 10.872, "beta": 101.67}, "sites": [["Gd", "4e", 0, 0.1523, 0.25], ["Gd", "8f", 0.2047, 0.3723, 0.6789], ["Si", "8f", 0.1556, 0.0387, 0.0197], ["S", "8f", 0.0691, 0.1747, 0.5271], ["S", "8f", 0.141, 0.2611, 0.1361], ["S", "8f", 0.1413, 0.0955, 0.8262], ["S", "8f", 0.218, 0.4398, 0.411], ["Cl", "4e", 0, 0.5066, 0.25]], "relaxed_in": "r²SCAN", "starting_structure": "a guess, made by putting other elements into another crystal's structure, and relaxing or resizing it with learned potentials"}, "ground_state": {"method": "r²SCAN", "program": "dft", "energy_above_hull_meV_per_atom": 11, "magnetic_order": "antiferromagnetic", "kind_of_order_is_decided_in_this_method": false}, "notes_on_the_results": {"notes": ["By Löwdin's projections, Cl's p orbital along the axis of Vzz holds 1.89 electrons, and the two across it 1.80 each on average. These counts move charge from anions to cations, so they compare only between sites with like neighbours, and to about 0.03 electron. In our tests an imbalance of under 0.2 electron followed the gradient poorly.", "The remaining notes are on the crystal's structure and ground state.", "The magnetic order is undecided, since the lowest states are too close to rank with confidence."]}, "run_times": {"this_property": ["r²SCAN single point with electric field gradients (28 atoms, 72 k-points, spin-polarised): 2.8 min on 16 vCPUs (Intel Xeon).", "r²SCAN single point (28 atoms, 72 k-points, spin-polarised): 3.1 min on 16 vCPUs (Intel Xeon).", "Together these used 93 vCPU-minutes."]}}